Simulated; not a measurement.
{"formula": "Nd2Pt2O7", "space_group": "Fd-3m", "property": "Seebeck coefficient against doping and temperature", "of": {"carriers": "electrons"}, "method": {"name": "Boltzmann equation at a constant relaxation time, on r²SCAN's bands with spin–orbit coupling", "program": "VASP 6.6.1 and BoltzTraP2 26.3.1", "known_error": "In our only tests with gaps over 1 eV in r²SCAN, on three oxides and TiCoSb, whose gaps reach 2.2 eV, it fell short of all 14 measured coefficients, typically by a third."}, "notes": ["The bands are VASP's, with its own PAW files, since our DFT code can't give spin–orbit coupling with the PAW files that we made to hold 4f in the core. So their gap without the coupling can differ from the ground state's.", "BoltzTraP2 interpolated the bands from 40 k-points that symmetry leaves distinct, and misses further points near the edges by about 1 meV.", "Each mass is that of one parabolic band with as many electrons and the same conductivity or Seebeck coefficient. Those are of the electrons alone, and count the undoped crystal's own among them.", "While one sign of carrier conducts, the coefficient depends on how the relaxation time changes with energy, and not on its length. The second set of values has scattering in proportion to the density of states, which in doped crystals missed measurements by more, nearly always falling short, and sometimes had the wrong sign.", "The highest power factor is sought among the dopings of 10¹⁷ to 10²¹ per cm³ that give the coefficient the carriers' own sign, and leave the Fermi level within 0.5 eV of the gap.", "Doping only moves the Fermi level in the static crystal's bands, which is crude at 10²¹ per cm³. Phonon drag and polarons are left out, and whether the crystal can be so doped or so heated isn't calculated.", "The remaining notes are on the crystal's structure and ground state.", "Nd is calculated as trivalent, with its 4f electrons held in the core, so their moment and levels are left out. Its PAW file is pslibrary's, regenerated with an added f projector that was set by agreement with VASP.", "In our tests on compounds of Rh, Ir, Pd, Pt or Au with oxygen or a halogen, the gap in r²SCAN was typically 30 to 50% narrower than HSE06's, which may itself be too wide.", "The ground state's values with spin–orbit coupling are our DFT code's without it, plus the changes that VASP finds in r²SCAN, since our DFT code can't add it with our PAW files that hold 4f electrons in the core."], "caution": "Some of these results are doubtful; see the notes after them.", "values": {"net_doping_per_cm3": [1e+18, 1e+19, 1e+20, 1e+21], "seebeck_coefficient_microvolt_per_K": {"300 K": [-548, -351, -167, -46], "600 K": [-638, -441, -247, -87], "900 K": [-675, -492, -297, -121]}, "seebeck_coefficient_with_scattering_by_density_of_states_microvolt_per_K": {"300 K": [-496, -301, -125, -19], "600 K": [-585, -388, -197, -42], "900 K": [-628, -436, -241, -66]}, "conductivity_over_relaxation_time_1e18_per_ohm_m_s": {"300 K": [0.028, 0.28, 2.8, 24], "600 K": [0.026, 0.26, 2.6, 23], "900 K": [0.026, 0.24, 2.4, 21]}, "undoped_seebeck_coefficient_microvolt_per_K": {"900 K": -617}, "undoped_seebeck_coefficient_with_scattering_by_density_of_states_microvolt_per_K": {"900 K": -720}, "undoped_conductivity_over_relaxation_time_1e18_per_ohm_m_s": {"900 K": 0.0065}, "undoped_carriers_of_each_sign_per_cm3": {"900 K": 2.4e+17}, "fermi_level_above_the_conduction_band_bottom_eV": {"300 K": [-0.1, -0.04, 0.04, 0.22], "600 K": [-0.26, -0.14, -0.01, 0.2], "900 K": [-0.43, -0.26, -0.07, 0.18]}, "conductivity_mass_in_electron_masses": {"300 K": [1.0, 1.0, 1.0, 1.2], "600 K": [1.1, 1.1, 1.1, 1.3], "900 K": [1.2, 1.2, 1.2, 1.4]}, "seebeck_mass_in_electron_masses": {"300 K": [1.5, 1.5, 1.5, 1.5], "600 K": [1.5, 1.5, 1.5, 1.5], "900 K": [1.5, 1.5, 1.5, 1.5]}, "highest_power_factor_over_relaxation_time_1e10_W_per_m_K2_s": {"300 K": 7.9, "600 K": 20, "900 K": 32}, "doping_at_that_power_factor_per_cm3": {"300 K": 2e+20, "600 K": 4e+20, "900 K": 6e+20}, "seebeck_coefficient_at_that_power_factor_microvolt_per_K": {"300 K": -135, "600 K": -146, "900 K": -158}, "gap_of_these_bands_eV": 1.3}, "structure": {"origin_choice": 2, "cell": {"a": 10.428}, "sites": [["Nd", "16c", 0, 0, 0], ["Pt", "16d", 0.5, 0.5, 0.5], ["O", "8a", 0.125, 0.125, 0.125], ["O", "48f", 0.4161, 0.125, 0.125]], "relaxed_in": "r²SCAN", "starting_structure": "a measured one from the Crystallography Open Database"}, "ground_state": {"method": "r²SCAN", "program": "our DFT code", "energy_above_hull_meV_per_atom": 0, "magnetic_order_without_4f_moments": "none"}, "notes_on_the_results": {"notes": ["The undoped crystal's own electrons and holes change the coefficient by 10 μV/K or more up to 10¹⁸ per cm³ at 900 K, and the second set's often at heavier doping and lower temperature too. Those values hang on the gap, and on giving electrons and holes the same relaxation time. r²SCAN usually makes a gap too narrow. In our DFT code and without spin–orbit coupling, HSE06 gives these bands a gap of 2.67 eV.", "The bands have a gap of 1.30 eV, against a gap of 1.38 eV without spin–orbit coupling. The 4f electrons of Nd are held in the core. That leaves out their moments, which would scatter the carriers, and their levels, which may lie in the gap and trap them.", "Within 0.3 eV of their bottom, the conduction bands have minima at Γ (one valley, shared by 2 bands).", "The undoped values hang on the gap, and the coefficient above all on the assumption that electrons and holes have the same relaxation time. At 300 and 600 K the gap is too wide for the sums to give them."]}, "run_times": {"this_property": ["VASP, r²SCAN single point, 2 runs (22 atoms): 2.1 min (16 k-points, light settings) and 4.3 min (4×4×4 k-mesh) on 4 vCPUs (AMD EPYC).", "VASP, r²SCAN single point with band energies (22 atoms, 3×3×3 k-mesh, bands at 25 k-points): 11 min on 4 vCPUs (AMD EPYC).", "VASP, r²SCAN+SOC single point with band energies, 3 runs (22 atoms, 3×3×3 k-mesh): from 11 min (bands at 5 k-points) to 52 min (bands at 65 k-points) on 16 vCPUs (AMD EPYC), summing to 84 min.", "BoltzTraP2, band interpolation and Boltzmann transport (22 atoms, 13 bands, 40 irreducible k-points): 4 s on 4 vCPUs (AMD EPYC).", "BoltzTraP2, band interpolation and search for valleys (22 atoms, 13 bands, 40 irreducible k-points): 2 s on 4 vCPUs (AMD EPYC).", "Together these used 23 vCPU-hours."]}}